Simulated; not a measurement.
{"formula": "BaZn6Ge2", "space_group": "P4/mmm", "property": "relaxed structure and formation energy", "method": {"name": "r²SCAN", "program": "dft", "known_error": "On alloys and other crystals with few anions or none in our tests, it missed measured formation enthalpies by 0.05 eV per atom and volumes by 1.5% on average. Its competing phases and elements may have used any of our builds. Put on one zero, their energies agreed within 0.13 meV per atom in nine of ten, but about one magnetic run in fifty ended in another state."}, "notes": ["A learned potential took the relaxation's first steps, and DFT finished it. No distortion of lower symmetry was looked for, except any that an order of spins or orbitals brings, so the crystal may be unstable against one.", "The hull is built from a list of measured and predicted phases of these elements, in the same method. Most of those were relaxed by a learned potential and then loosely by DFT, which in a few left the potential's cell as it was.", "The states at the Fermi level are averaged over about 0.1 eV.", "A label such as Zn1 counts that element's sites, in the structure's order.", "The formation energy is relative to bcc Ba, hcp Zn and diamond Ge.", "Our list of phases has no other structure of this formula, so none was compared."], "values": {"formation_energy_eV_per_atom": -0.192, "energy_above_hull_meV_per_atom": 88, "cohesive_energy_eV_per_atom": 2.26, "band_gap_eV": 0.0, "states_at_fermi_level_per_eV_per_atom": 0.22, "unenhanced_sommerfeld_coefficient_mJ_per_K2_per_mol_of_atoms": 0.52, "density_g_per_cm3": 6.7, "volume_Å3_per_atom": 18.58, "magnetic_order": "none", "dimensions_of_bonding": 3, "is_polar": false, "nearest_neighbours_Å": {"Zn–Ge": 2.55, "Zn–Zn": 2.69, "Ba–Ge": 3.37}, "neighbours": {"Ba": "8 Ge at 3.37 Å and 8 Zn at 3.72 Å", "Zn1": "12 Zn (8 at 2.69 and 4 at 2.96 Å) [cuboctahedron]", "Zn2": "12 Zn (8 at 2.69 and 4 at 2.96 Å)", "Zn3": "2 Ge at 2.55 Å, 8 Zn (4 at 2.69 and 4 at 2.96 Å) and 2 Ba at 3.72 Å [1 more Zn at 3.39 Å]", "Ge": "4 Zn at 2.55 Å, 1 Ge at 3.24 Å and 4 Ba at 3.37 Å [1 more Zn at 3.15 Å]"}, "lowest_mixture_of_other_formulas": [{"formula": "BaZn13", "space_group": "Fm-3c", "share_of_atoms": 0.566, "formation_energy_eV_per_atom": -0.216, "structure_is_from": "the Materials Project"}, {"formula": "BaZn2Ge2", "space_group": "I4/mmm", "share_of_atoms": 0.353, "formation_energy_eV_per_atom": -0.446, "structure_is_from": "the Materials Project"}, {"formula": "Ge", "share_of_atoms": 0.081}], "energy_above_that_mixture_meV_per_atom": 88}, "structure": {"cell": {"a": 4.186, "c": 9.542}, "sites": [["Ba", "1a", 0, 0, 0], ["Zn", "1b", 0, 0, 0.5], ["Zn", "1d", 0.5, 0.5, 0.5], ["Zn", "4i", 0, 0.5, 0.3224], ["Ge", "2h", 0.5, 0.5, 0.1696]], "relaxed_in": "r²SCAN", "before_relaxation": {"source": "a calculated one from the Alexandria database", "space_group": "P4/mmm", "cell": {"a": 4.41, "c": 8.913}, "sites": [["Ba", "1a", 0, 0, 0], ["Zn", "1b", 0, 0, 0.5], ["Zn", "1d", 0.5, 0.5, 0.5], ["Zn", "4i", 0, 0.5, 0.3211], ["Ge", "2h", 0.5, 0.5, 0.1615]]}}, "notes_on_the_results": {"notes": ["No lower state came from starting with parallel spins."]}, "run_times": {"relaxation_and_ground_state": ["The learned potential PET-MAD, first guess at the structure, which DFT may not use (9 atoms): 10 s on 4 vCPUs (AMD EPYC).", "r²SCAN single point, 5 runs (9 atoms): from 7 s (196 k-points, light settings) to 14 s (576 k-points) on 4 vCPUs (AMD EPYC), summing to 53 s.", "r²SCAN relaxation, 2 runs (9 atoms): 21 s (256 k-points, 5 steps) and 24 s (216 k-points, 7 steps) on 4 vCPUs (AMD EPYC).", "r²SCAN single point with band energies (9 atoms, 256 k-points, bands at 144 k-points): 8 s on 16 vCPUs (AMD EPYC).", "Together these used 9.3 vCPU-minutes."]}}